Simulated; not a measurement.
{"series": "2 H, at the vacancy that O153 leaves in a stack of SiO₂ on Si(001) (model 3), and in stacks of the same bonding, by the channel's share of Ge", "what_changes": "the channel's share of Ge", "about": "These values are gathered from the members' own records, and the series may have further members that aren't given here. A pair of members is compared in the methods that have both. The methods disagree on it if two put it in opposite orders, each by more than any stated margin, and it's otherwise too close to tell if one is within that margin. Signs are counted likewise. A percentage is null where the mean size is within the margin. Agreement between methods doesn't show that they're right.", "quantities": [{"quantity": "the binding energy against the free atoms or radicals, in eV, with the Fermi level at mid-gap in the material that each member names", "methods_and_checks": [{"for": ["0%: a vacancy of O, with Si"], "about": "Plane-wave PAW DFT, with waves that fade out about a cutoff of 510 eV and end at 561, the one k-point (¼, ¼, ¼) and 0.01 eV of Gaussian smearing. The meta-GGA r²SCAN and the screened hybrid HSE06 each relaxed all the atoms, at a fixed lattice. The learned potential PET-MAD proposed the forms. Each defect is in its lowest held charge, and a group such as OH is whole unless a note says otherwise. A layer's band edges are calculated apart, in the same functional on a k-mesh, and lined up by the potential at its inner atoms. They are the bulk material's, and lack a thin layer's confinement, though a monolayer's are those of the lone sheet. A crystal's have r²SCAN's shift from spin–orbit coupling, which nothing else has, and a glass's lie in the tails of its bands. Against 10 measured activation energies of H₂'s reaction with dangling bonds and of the H's loss, with zero-point terms, HSE06 was 0.35 eV off on average (16% of their size). That missed our marks, but beat predicting no change between like cases. The others' mean misses were: HISS 0.36 eV (17%), r²SCAN 0.39 eV (18%). At the Si and Ge of a channel, its barriers counted from H₂ in the gas were on average 0.33 eV too low (21%), and its energies to free an H atom 0.48 eV too high (18%). Some of the measured barriers count from H₂ dissolved in the oxide, which could move that first error by 0.1 eV (6%) either way. Those are all in Si, SiGe, SiC or SiO₂, and no other material's, passivant's or step's energy was checked. r²SCAN's anharmonic X–H stretches were on average 2.6% from 12 measured ones, some of them on free surfaces. That failed our check, as it did no better between like cases than predicting no change. Against 10 measured levels of dangling bonds at Si and SiC under SiO₂, HSE06 was 0.58 eV off on average (28% of the gap). That failed our check, as it did no better between like cases than predicting no change. On Si its +1/0 levels were on average 0.31 eV too low (28%), and its 0/−1 levels 0.13 eV too high (12%). On SiC those of a C adatom over a second-layer C, which may not be the measured centre, were 2.01 eV too high (62%). Against 46 measured levels of main-group defects in bulk crystals, placed in the middle of such stacks' channels, HSE06 gave a value for 43, and was 0.13 eV off on average (7% of the gap). That missed our marks, but beat predicting no change between like cases. Against 24 measured levels of transition metals placed likewise, HSE06 was 0.18 eV off on average (13% of the gap). That passed our check. Against 9 measured levels in insulators, which are less surely assigned, HSE06 gave a value for 7, and was 0.54 eV off on average (8% of the insulator's calculated gap), mostly too low. That missed our marks, but beat predicting no change between like cases. Against 36 measured valence offsets at insulators, HSE06 was 0.73 eV off on average (36% of their size), mostly too low. That missed our marks, but beat predicting no change between like cases. HSE06's isotropic hyperfine couplings were a median of 22% from 9 measured ones. That missed our marks, but beat predicting no change between like cases. For SiO₂ on Si(001) (model 3), the HSE06 barrier for holes from Si into amorphous SiO₂, as a mean over its interfaces, is 0.69 eV (15%) under the median of 4 laboratories' measurements. For SiO₂ on Si(001) (model 3), the HSE06 barrier for electrons from the valence edge of Si into amorphous SiO₂, as a mean over its interfaces, is 0.55 eV (13%) under the median of 2 laboratories' measurements. On SiO₂ on Si(001) (model 3): The disorder of so small a cell leaves a built-in field of about 0.5 V/nm in the film, in HSE06, which shifts its levels with depth."}, {"for": ["25%: a vacancy of O, with Si₀.₇₅Ge₀.₂₅"], "about": "Plane-wave PAW DFT, with waves that fade out about a cutoff of 510 eV and end at 561, the one k-point (¼, ¼, ¼) and 0.01 eV of Gaussian smearing. The meta-GGA r²SCAN and the screened hybrid HSE06 each relaxed all the atoms, at a fixed lattice. The learned potential PET-MAD proposed the forms. Each defect is in its lowest held charge, and a group such as OH is whole unless a note says otherwise. A layer's band edges are calculated apart, in the same functional on a k-mesh, and lined up by the potential at its inner atoms. They are the bulk material's, and lack a thin layer's confinement, though a monolayer's are those of the lone sheet. A crystal's have r²SCAN's shift from spin–orbit coupling, which nothing else has, and a glass's lie in the tails of its bands. Against 10 measured activation energies of H₂'s reaction with dangling bonds and of the H's loss, with zero-point terms, HSE06 was 0.35 eV off on average (16% of their size). That missed our marks, but beat predicting no change between like cases. The others' mean misses were: HISS 0.36 eV (17%), r²SCAN 0.39 eV (18%). At the Si and Ge of a channel, its barriers counted from H₂ in the gas were on average 0.33 eV too low (21%), and its energies to free an H atom 0.48 eV too high (18%). Some of the measured barriers count from H₂ dissolved in the oxide, which could move that first error by 0.1 eV (6%) either way. Those are all in Si, SiGe, SiC or SiO₂, and no other material's, passivant's or step's energy was checked. r²SCAN's anharmonic X–H stretches were on average 2.6% from 12 measured ones, some of them on free surfaces. That failed our check, as it did no better between like cases than predicting no change. Against 10 measured levels of dangling bonds at Si and SiC under SiO₂, HSE06 was 0.58 eV off on average (28% of the gap). That failed our check, as it did no better between like cases than predicting no change. On Si its +1/0 levels were on average 0.31 eV too low (28%), and its 0/−1 levels 0.13 eV too high (12%). On SiC those of a C adatom over a second-layer C, which may not be the measured centre, were 2.01 eV too high (62%). Against 46 measured levels of main-group defects in bulk crystals, placed in the middle of such stacks' channels, HSE06 gave a value for 43, and was 0.13 eV off on average (7% of the gap). That missed our marks, but beat predicting no change between like cases. Against 24 measured levels of transition metals placed likewise, HSE06 was 0.18 eV off on average (13% of the gap). That passed our check. Against 9 measured levels in insulators, which are less surely assigned, HSE06 gave a value for 7, and was 0.54 eV off on average (8% of the insulator's calculated gap), mostly too low. That missed our marks, but beat predicting no change between like cases. Against 36 measured valence offsets at insulators, HSE06 was 0.73 eV off on average (36% of their size), mostly too low. That missed our marks, but beat predicting no change between like cases. HSE06's isotropic hyperfine couplings were a median of 22% from 9 measured ones. That missed our marks, but beat predicting no change between like cases. On SiO₂ on strained Si₀.₇₅Ge₀.₂₅(001): The disorder of so small a cell leaves a built-in field of about 0.5 V/nm in the film, in HSE06, which shifts its levels with depth. The alloy's order has two planes of pure Si and two of half Ge in turn, which a trend with depth will follow. The three planes beside interface 2 have no Ge."}, {"for": ["50%: a vacancy of O, with Si₀.₅Ge₀.₅"], "about": "Plane-wave PAW DFT, with waves that fade out about a cutoff of 510 eV and end at 561, the one k-point (¼, ¼, ¼) and 0.01 eV of Gaussian smearing. The meta-GGA r²SCAN and the screened hybrid HSE06 each relaxed all the atoms, at a fixed lattice. The learned potential PET-MAD proposed the forms. Each defect is in its lowest held charge, and a group such as OH is whole unless a note says otherwise. A layer's band edges are calculated apart, in the same functional on a k-mesh, and lined up by the potential at its inner atoms. They are the bulk material's, and lack a thin layer's confinement, though a monolayer's are those of the lone sheet. A crystal's have r²SCAN's shift from spin–orbit coupling, which nothing else has, and a glass's lie in the tails of its bands. Against 10 measured activation energies of H₂'s reaction with dangling bonds and of the H's loss, with zero-point terms, HSE06 was 0.35 eV off on average (16% of their size). That missed our marks, but beat predicting no change between like cases. The others' mean misses were: HISS 0.36 eV (17%), r²SCAN 0.39 eV (18%). At the Si and Ge of a channel, its barriers counted from H₂ in the gas were on average 0.33 eV too low (21%), and its energies to free an H atom 0.48 eV too high (18%). Some of the measured barriers count from H₂ dissolved in the oxide, which could move that first error by 0.1 eV (6%) either way. Those are all in Si, SiGe, SiC or SiO₂, and no other material's, passivant's or step's energy was checked. r²SCAN's anharmonic X–H stretches were on average 2.6% from 12 measured ones, some of them on free surfaces. That failed our check, as it did no better between like cases than predicting no change. Against 10 measured levels of dangling bonds at Si and SiC under SiO₂, HSE06 was 0.58 eV off on average (28% of the gap). That failed our check, as it did no better between like cases than predicting no change. On Si its +1/0 levels were on average 0.31 eV too low (28%), and its 0/−1 levels 0.13 eV too high (12%). On SiC those of a C adatom over a second-layer C, which may not be the measured centre, were 2.01 eV too high (62%). Against 46 measured levels of main-group defects in bulk crystals, placed in the middle of such stacks' channels, HSE06 gave a value for 43, and was 0.13 eV off on average (7% of the gap). That missed our marks, but beat predicting no change between like cases. Against 24 measured levels of transition metals placed likewise, HSE06 was 0.18 eV off on average (13% of the gap). That passed our check. Against 9 measured levels in insulators, which are less surely assigned, HSE06 gave a value for 7, and was 0.54 eV off on average (8% of the insulator's calculated gap), mostly too low. That missed our marks, but beat predicting no change between like cases. Against 36 measured valence offsets at insulators, HSE06 was 0.73 eV off on average (36% of their size), mostly too low. That missed our marks, but beat predicting no change between like cases. HSE06's isotropic hyperfine couplings were a median of 22% from 9 measured ones. That missed our marks, but beat predicting no change between like cases. For SiO₂ on strained Si₀.₅Ge₀.₅(001), the HSE06 barrier for electrons from Si₀.₅Ge₀.₅ into amorphous SiO₂, as a mean over its interfaces, is 0.70 eV (23%) under one laboratory's measurement. On SiO₂ on strained Si₀.₅Ge₀.₅(001): The disorder of so small a cell leaves a built-in field of about 0.5 V/nm in the film, in HSE06, which shifts its levels with depth."}], "members": [{"member": "0%: a vacancy of O, with Si", "note": "In HSE06's charge +4 the passivant has left the vacancy's neighbours, and bonds only to O176 and O201. That charge's energies and levels are those of the open vacancy with the passivant beside it. In HSE06's charge +3 the passivant has left the vacancy's neighbours, and bonds only to O176 and O201. That charge's energies and levels are those of the open vacancy with the passivant beside it. In HSE06's charge +2 the passivant has left the vacancy's neighbours, and bonds only to O193 and O201. That charge's energies and levels are those of the open vacancy with the passivant beside it. Bare: In HSE06 these atoms have left their sites in the clean stack, by up to 1.8 Å: in charge +2, Si118, Si137, O152 and O188; in charge +1, Si137. The energies and levels of such a charge include that rearrangement. With the passivant: In HSE06 these atoms have left their sites in the clean stack, by up to 1.7 Å: in charge +4 and +3, Si118, Si137, O152 and O188; in charge 0, Si118. The energies and levels of such a charge include that rearrangement. With the passivant: In HSE06's charge +4 and +3 the defect's rebonding has left Si102 short of a bond, about 5 Å away and 1.1 Å into the Si from interface 1, Si(001) under SiO₂. In charge +3 an unpaired electron is centred there. A carrier on such an atom counts as staying at the defect, but the place given and the model of the images don't follow it there. With the passivant: In HSE06's charge +4 and +3 one of the stack's own H atoms has left its bond (Si102–H109), which makes another defect. Its energy and levels include that reaction.", "HSE06": 5.83, "HISS": 6.17, "r²SCAN": 5.9}, {"member": "25%: a vacancy of O, with Si₀.₇₅Ge₀.₂₅", "HSE06": 5.76, "HISS": 6.14, "r²SCAN": 5.86}, {"member": "50%: a vacancy of O, with Si₀.₅Ge₀.₅", "HSE06": 5.73, "HISS": 6.14, "r²SCAN": 5.86}], "agreement": {"margin": 0.05, "all methods": {"on_each_member's_sign": {"agree": 3, "disagree": 0}, "on_each_pair's_order": {"agree": 0, "disagree": 0, "too_close_to_tell": 3}}, "HISS against HSE06": {"on_each_member's_sign": {"agree": 3, "disagree": 0}, "on_each_pair's_order": {"agree": 0, "disagree": 0, "too_close_to_tell": 3}, "mean_difference": 0.377, "mean_absolute_difference_as_percent_of_the_mean_size": 6.5, "mean_absolute_difference_in_changes_between_members_as_percent_of_their_mean_size": 70.0}, "r²SCAN against HSE06": {"on_each_member's_sign": {"agree": 3, "disagree": 0}, "on_each_pair's_order": {"agree": 0, "disagree": 0, "too_close_to_tell": 3}, "mean_difference": 0.1, "mean_absolute_difference_as_percent_of_the_mean_size": 1.7, "mean_absolute_difference_in_changes_between_members_as_percent_of_their_mean_size": 60.0}}}, {"quantity": "the energy that passivation takes up, in eV, with atoms exchanged with their elements and the Fermi level at mid-gap in the material that each member names", "methods_and_checks": [{"for": ["0%: a vacancy of O, with Si"], "about": "Plane-wave PAW DFT, with waves that fade out about a cutoff of 510 eV and end at 561, the one k-point (¼, ¼, ¼) and 0.01 eV of Gaussian smearing. The meta-GGA r²SCAN and the screened hybrid HSE06 each relaxed all the atoms, at a fixed lattice. The learned potential PET-MAD proposed the forms. Each defect is in its lowest held charge, and a group such as OH is whole unless a note says otherwise. A layer's band edges are calculated apart, in the same functional on a k-mesh, and lined up by the potential at its inner atoms. They are the bulk material's, and lack a thin layer's confinement, though a monolayer's are those of the lone sheet. A crystal's have r²SCAN's shift from spin–orbit coupling, which nothing else has, and a glass's lie in the tails of its bands. Against 10 measured activation energies of H₂'s reaction with dangling bonds and of the H's loss, with zero-point terms, HSE06 was 0.35 eV off on average (16% of their size). That missed our marks, but beat predicting no change between like cases. The others' mean misses were: HISS 0.36 eV (17%), r²SCAN 0.39 eV (18%). At the Si and Ge of a channel, its barriers counted from H₂ in the gas were on average 0.33 eV too low (21%), and its energies to free an H atom 0.48 eV too high (18%). Some of the measured barriers count from H₂ dissolved in the oxide, which could move that first error by 0.1 eV (6%) either way. Those are all in Si, SiGe, SiC or SiO₂, and no other material's, passivant's or step's energy was checked. r²SCAN's anharmonic X–H stretches were on average 2.6% from 12 measured ones, some of them on free surfaces. That failed our check, as it did no better between like cases than predicting no change. Against 10 measured levels of dangling bonds at Si and SiC under SiO₂, HSE06 was 0.58 eV off on average (28% of the gap). That failed our check, as it did no better between like cases than predicting no change. On Si its +1/0 levels were on average 0.31 eV too low (28%), and its 0/−1 levels 0.13 eV too high (12%). On SiC those of a C adatom over a second-layer C, which may not be the measured centre, were 2.01 eV too high (62%). Against 46 measured levels of main-group defects in bulk crystals, placed in the middle of such stacks' channels, HSE06 gave a value for 43, and was 0.13 eV off on average (7% of the gap). That missed our marks, but beat predicting no change between like cases. Against 24 measured levels of transition metals placed likewise, HSE06 was 0.18 eV off on average (13% of the gap). That passed our check. Against 9 measured levels in insulators, which are less surely assigned, HSE06 gave a value for 7, and was 0.54 eV off on average (8% of the insulator's calculated gap), mostly too low. That missed our marks, but beat predicting no change between like cases. Against 36 measured valence offsets at insulators, HSE06 was 0.73 eV off on average (36% of their size), mostly too low. That missed our marks, but beat predicting no change between like cases. HSE06's isotropic hyperfine couplings were a median of 22% from 9 measured ones. That missed our marks, but beat predicting no change between like cases. For SiO₂ on Si(001) (model 3), the HSE06 barrier for holes from Si into amorphous SiO₂, as a mean over its interfaces, is 0.69 eV (15%) under the median of 4 laboratories' measurements. For SiO₂ on Si(001) (model 3), the HSE06 barrier for electrons from the valence edge of Si into amorphous SiO₂, as a mean over its interfaces, is 0.55 eV (13%) under the median of 2 laboratories' measurements. On SiO₂ on Si(001) (model 3): The disorder of so small a cell leaves a built-in field of about 0.5 V/nm in the film, in HSE06, which shifts its levels with depth."}, {"for": ["25%: a vacancy of O, with Si₀.₇₅Ge₀.₂₅"], "about": "Plane-wave PAW DFT, with waves that fade out about a cutoff of 510 eV and end at 561, the one k-point (¼, ¼, ¼) and 0.01 eV of Gaussian smearing. The meta-GGA r²SCAN and the screened hybrid HSE06 each relaxed all the atoms, at a fixed lattice. The learned potential PET-MAD proposed the forms. Each defect is in its lowest held charge, and a group such as OH is whole unless a note says otherwise. A layer's band edges are calculated apart, in the same functional on a k-mesh, and lined up by the potential at its inner atoms. They are the bulk material's, and lack a thin layer's confinement, though a monolayer's are those of the lone sheet. A crystal's have r²SCAN's shift from spin–orbit coupling, which nothing else has, and a glass's lie in the tails of its bands. Against 10 measured activation energies of H₂'s reaction with dangling bonds and of the H's loss, with zero-point terms, HSE06 was 0.35 eV off on average (16% of their size). That missed our marks, but beat predicting no change between like cases. The others' mean misses were: HISS 0.36 eV (17%), r²SCAN 0.39 eV (18%). At the Si and Ge of a channel, its barriers counted from H₂ in the gas were on average 0.33 eV too low (21%), and its energies to free an H atom 0.48 eV too high (18%). Some of the measured barriers count from H₂ dissolved in the oxide, which could move that first error by 0.1 eV (6%) either way. Those are all in Si, SiGe, SiC or SiO₂, and no other material's, passivant's or step's energy was checked. r²SCAN's anharmonic X–H stretches were on average 2.6% from 12 measured ones, some of them on free surfaces. That failed our check, as it did no better between like cases than predicting no change. Against 10 measured levels of dangling bonds at Si and SiC under SiO₂, HSE06 was 0.58 eV off on average (28% of the gap). That failed our check, as it did no better between like cases than predicting no change. On Si its +1/0 levels were on average 0.31 eV too low (28%), and its 0/−1 levels 0.13 eV too high (12%). On SiC those of a C adatom over a second-layer C, which may not be the measured centre, were 2.01 eV too high (62%). Against 46 measured levels of main-group defects in bulk crystals, placed in the middle of such stacks' channels, HSE06 gave a value for 43, and was 0.13 eV off on average (7% of the gap). That missed our marks, but beat predicting no change between like cases. Against 24 measured levels of transition metals placed likewise, HSE06 was 0.18 eV off on average (13% of the gap). That passed our check. Against 9 measured levels in insulators, which are less surely assigned, HSE06 gave a value for 7, and was 0.54 eV off on average (8% of the insulator's calculated gap), mostly too low. That missed our marks, but beat predicting no change between like cases. Against 36 measured valence offsets at insulators, HSE06 was 0.73 eV off on average (36% of their size), mostly too low. That missed our marks, but beat predicting no change between like cases. HSE06's isotropic hyperfine couplings were a median of 22% from 9 measured ones. That missed our marks, but beat predicting no change between like cases. On SiO₂ on strained Si₀.₇₅Ge₀.₂₅(001): The disorder of so small a cell leaves a built-in field of about 0.5 V/nm in the film, in HSE06, which shifts its levels with depth. The alloy's order has two planes of pure Si and two of half Ge in turn, which a trend with depth will follow. The three planes beside interface 2 have no Ge."}, {"for": ["50%: a vacancy of O, with Si₀.₅Ge₀.₅"], "about": "Plane-wave PAW DFT, with waves that fade out about a cutoff of 510 eV and end at 561, the one k-point (¼, ¼, ¼) and 0.01 eV of Gaussian smearing. The meta-GGA r²SCAN and the screened hybrid HSE06 each relaxed all the atoms, at a fixed lattice. The learned potential PET-MAD proposed the forms. Each defect is in its lowest held charge, and a group such as OH is whole unless a note says otherwise. A layer's band edges are calculated apart, in the same functional on a k-mesh, and lined up by the potential at its inner atoms. They are the bulk material's, and lack a thin layer's confinement, though a monolayer's are those of the lone sheet. A crystal's have r²SCAN's shift from spin–orbit coupling, which nothing else has, and a glass's lie in the tails of its bands. Against 10 measured activation energies of H₂'s reaction with dangling bonds and of the H's loss, with zero-point terms, HSE06 was 0.35 eV off on average (16% of their size). That missed our marks, but beat predicting no change between like cases. The others' mean misses were: HISS 0.36 eV (17%), r²SCAN 0.39 eV (18%). At the Si and Ge of a channel, its barriers counted from H₂ in the gas were on average 0.33 eV too low (21%), and its energies to free an H atom 0.48 eV too high (18%). Some of the measured barriers count from H₂ dissolved in the oxide, which could move that first error by 0.1 eV (6%) either way. Those are all in Si, SiGe, SiC or SiO₂, and no other material's, passivant's or step's energy was checked. r²SCAN's anharmonic X–H stretches were on average 2.6% from 12 measured ones, some of them on free surfaces. That failed our check, as it did no better between like cases than predicting no change. Against 10 measured levels of dangling bonds at Si and SiC under SiO₂, HSE06 was 0.58 eV off on average (28% of the gap). That failed our check, as it did no better between like cases than predicting no change. On Si its +1/0 levels were on average 0.31 eV too low (28%), and its 0/−1 levels 0.13 eV too high (12%). On SiC those of a C adatom over a second-layer C, which may not be the measured centre, were 2.01 eV too high (62%). Against 46 measured levels of main-group defects in bulk crystals, placed in the middle of such stacks' channels, HSE06 gave a value for 43, and was 0.13 eV off on average (7% of the gap). That missed our marks, but beat predicting no change between like cases. Against 24 measured levels of transition metals placed likewise, HSE06 was 0.18 eV off on average (13% of the gap). That passed our check. Against 9 measured levels in insulators, which are less surely assigned, HSE06 gave a value for 7, and was 0.54 eV off on average (8% of the insulator's calculated gap), mostly too low. That missed our marks, but beat predicting no change between like cases. Against 36 measured valence offsets at insulators, HSE06 was 0.73 eV off on average (36% of their size), mostly too low. That missed our marks, but beat predicting no change between like cases. HSE06's isotropic hyperfine couplings were a median of 22% from 9 measured ones. That missed our marks, but beat predicting no change between like cases. For SiO₂ on strained Si₀.₅Ge₀.₅(001), the HSE06 barrier for electrons from Si₀.₅Ge₀.₅ into amorphous SiO₂, as a mean over its interfaces, is 0.70 eV (23%) under one laboratory's measurement. On SiO₂ on strained Si₀.₅Ge₀.₅(001): The disorder of so small a cell leaves a built-in field of about 0.5 V/nm in the film, in HSE06, which shifts its levels with depth."}], "members": [{"member": "0%: a vacancy of O, with Si", "note": "In HSE06's charge +4 the passivant has left the vacancy's neighbours, and bonds only to O176 and O201. That charge's energies and levels are those of the open vacancy with the passivant beside it. In HSE06's charge +3 the passivant has left the vacancy's neighbours, and bonds only to O176 and O201. That charge's energies and levels are those of the open vacancy with the passivant beside it. In HSE06's charge +2 the passivant has left the vacancy's neighbours, and bonds only to O193 and O201. That charge's energies and levels are those of the open vacancy with the passivant beside it. Bare: In HSE06 these atoms have left their sites in the clean stack, by up to 1.8 Å: in charge +2, Si118, Si137, O152 and O188; in charge +1, Si137. The energies and levels of such a charge include that rearrangement. With the passivant: In HSE06 these atoms have left their sites in the clean stack, by up to 1.7 Å: in charge +4 and +3, Si118, Si137, O152 and O188; in charge 0, Si118. The energies and levels of such a charge include that rearrangement. With the passivant: In HSE06's charge +4 and +3 the defect's rebonding has left Si102 short of a bond, about 5 Å away and 1.1 Å into the Si from interface 1, Si(001) under SiO₂. In charge +3 an unpaired electron is centred there. A carrier on such an atom counts as staying at the defect, but the place given and the model of the images don't follow it there. With the passivant: In HSE06's charge +4 and +3 one of the stack's own H atoms has left its bond (Si102–H109), which makes another defect. Its energy and levels include that reaction.", "HSE06": -1.3, "HISS": -1.65, "r²SCAN": -1.23}, {"member": "25%: a vacancy of O, with Si₀.₇₅Ge₀.₂₅", "HSE06": -1.23, "HISS": -1.61, "r²SCAN": -1.19}, {"member": "50%: a vacancy of O, with Si₀.₅Ge₀.₅", "HSE06": -1.2, "HISS": -1.62, "r²SCAN": -1.19}], "agreement": {"margin": 0.05, "all methods": {"on_each_member's_sign": {"agree": 3, "disagree": 0}, "on_each_pair's_order": {"agree": 0, "disagree": 0, "too_close_to_tell": 3}}, "HISS against HSE06": {"on_each_member's_sign": {"agree": 3, "disagree": 0}, "on_each_pair's_order": {"agree": 0, "disagree": 0, "too_close_to_tell": 3}, "mean_difference": -0.383, "mean_absolute_difference_as_percent_of_the_mean_size": 30.8, "mean_absolute_difference_in_changes_between_members_as_percent_of_their_mean_size": 70.0}, "r²SCAN against HSE06": {"on_each_member's_sign": {"agree": 3, "disagree": 0}, "on_each_pair's_order": {"agree": 0, "disagree": 0, "too_close_to_tell": 3}, "mean_difference": 0.04, "mean_absolute_difference_as_percent_of_the_mean_size": 3.2, "mean_absolute_difference_in_changes_between_members_as_percent_of_their_mean_size": 60.0}}}]}